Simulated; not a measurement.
{"molecule": "Ir(OMe)3", "what": "The cross section and rate for the ionisation of trimethoxoiridium by electrons, with its polarisability, in the gas", "formula": "C3H9IrO3", "ligands": {"OMe": "methoxo"}, "about": "Each species is calculated as one molecule in vacuum, in its lowest form found. Molecules are chosen to fill series, and some have never been made.", "series": ["The ions of M(OMe)3, in the gas", "The ions of IrX3, in the gas", "The ions of Ir(OMe)ₙ, in the gas"], "method": {"structure": "The lowest form found of the neutral, a singlet, from starts that the learned potential OrbMol-v2 proposed. It was relaxed in ωB97X-D3(BJ), in PySCF.", "cross_section": "The binary-encounter-Bethe (BEB) model of Kim and Rudd (Phys. Rev. A 50, 3954), a formula with no fitted constant, on the binding and kinetic energies of Hartree–Fock orbitals from PySCF 2.15.1. Those are in def2-TZVP. The level with the largest share (99%) of the orbital that ωB97X-D3(BJ)'s ion lacks is moved to ωB97M-V's vertical ionisation energy, as is any that lies above that, and the others keep Hartree–Fock's energies, which are often too deep. The rates depend strongly on those levels, so they're rougher than the peak. It's the total over all the ions that a collision gives, but leaves out excitation followed by autoionisation. Orbitals of like energies are listed together. Atoms beyond Ne have that basis uncontracted, and SBKJC core potentials, after Huo and Kim (Chem. Phys. Lett. 319, 576). Ionisation from those cores is left out.", "on_G₀W₀'s_levels": "The same sum, on ωB97X-D3(BJ)'s orbitals in that basis, with their binding energies from PySCF's G₀W₀ (density-fitted, by analytic continuation), and with no level moved. Each estimates a band of the photoelectron spectrum, without spin–orbit coupling, though beyond about 20 eV a real band often breaks up into satellites. Levels that DFT puts deeper than 40 eV only keep DFT's energies, and are marked so. A level's make-up is Löwdin's, in the free atoms' orbitals.", "dipole_and_polarisability": "ωB97M-V without its VV10 term, in PySCF, with all electrons in x2c-TZVPPall and diffuse functions. The polarisability is the electronic part alone, from the dipole in small static fields."}, "checks_against_measurements": ["On 1 measured peak cross section of a transition metal's compound, BEB on Hartree–Fock's levels is off by 0.30 Å² (2.0%), but that is too few to judge. BEB on G₀W₀'s levels is off by 9.7%.", "The rates, and the cross sections away from the peak, aren't checked.", "On 23 measured first photoelectron bands of transition metals' compounds (mostly closed shells), G₀W₀ is off by a mean of 0.25 eV (2.6%) and at most 0.7 eV, which passes the limit of 5% that was set beforehand. Their deeper levels aren't checked.", "On 16 measured polarisabilities (of hydrides, halides, three metallocenes and OsO4), ωB97M-V is off by a mean of 0.31 Å³ (3.6%), which passes the limit of 6% that was set beforehand, as do its trends. It had no case like this one, so this counts as unchecked."], "vertical_ionisation_energy_eV": {"ωB97M-V": 8.08, "PBE0-D3(BJ)": 7.88, "r²SCAN-D4": 7.72, "B2GP-PLYP-D3(BJ)": 7.94, "CCSD(T)": 8.09}, "Hartree–Fock_orbitals_[binding_eV,kinetic_eV,electrons]": [[9.8, 49.6, 2, "moved to the ionisation energy"], [10.7, 67.7, 4], [12.2, 54.8, 2], [12.8, 51.1, 4], [13.5, 51.0, 2], [13.8, 43.7, 4], [16.8, 34.7, 2], [16.9, 42.6, 6], [17.4, 38.1, 4], [18.1, 46.0, 6], [25.1, 42.9, 6], [36.4, 71.7, 6], [68.0, 60.2, 6], [115.5, 45.9, 2], [307.0, 436.0, 6], [560.0, 794.5, 6]], "BEB_cross_section_Å²": {"10 eV": 0.318, "12 eV": 0.815, "15 eV": 2.23, "20 eV": 5.5, "30 eV": 11.2, "50 eV": 16.4, "70 eV": 17.9, "100 eV": 17.9, "200 eV": 14.9, "500 eV": 9.12, "1000 eV": 5.61}, "its_peak": {"eV": 85, "Å²": 18.1}, "BEB_rate_coefficient_for_Maxwellian_electrons_m³_per_s": {"kT = 2 eV": {"value": 4.9e-16, "with_the_methods'_highest_and_lowest_ionisation_energies": [4.8e-16, 5.8e-16]}, "kT = 3 eV": {"value": 3.4e-15, "with_the_methods'_highest_and_lowest_ionisation_energies": [3.4e-15, 3.7e-15]}, "kT = 5 eV": {"value": 2.1e-14, "with_the_methods'_highest_and_lowest_ionisation_energies": [2.1e-14, 2.2e-14]}, "kT = 10 eV": {"value": 1.1e-13, "with_the_methods'_highest_and_lowest_ionisation_energies": [1.1e-13, 1.2e-13]}}, "on_G₀W₀'s_levels": {"G₀W₀_levels_[binding_eV,kinetic_eV,electrons,make-up]": [[8.1, 47.4, 2, "67% Ir 5d, 23% Ir 6s"], [8.3, 67.1, 4, "74% Ir 5d, 20% O 2p"], [10.7, 58.7, 2, "76% O 2p"], [11.3, 53.7, 4, "58% O 2p"], [11.9, 55.0, 2, "57% O 2p"], [12.7, 46.0, 4, "31% O 2p, 23% C 2p"], [15.3, 40.5, 2, "40% C 2p, 35% O 2p"], [15.4, 44.0, 4, "42% O 2p, 32% C 2p"], [15.5, 33.6, 2, "49% C 2p, 25% H 1s"], [15.8, 33.9, 4, "46% C 2p, 25% O 2p"], [16.4, 47.4, 6, "44% O 2p, 25% C 2p"], [22.3, 44.9, 6, "37% C 2s, 31% H 1s"], [30.7, 72.2, 6, "67% O 2s"], [58.9, 60.8, 2, "100% Ir 5p", "DFT's"], [61.0, 60.5, 4, "98% Ir 5p", "DFT's"], [103.5, 46.8, 2, "98% Ir 5s", "DFT's"], [280.9, 435.6, 6, "99% C 1s", "DFT's"], [523.8, 793.9, 6, "100% O 1s", "DFT's"]], "BEB_cross_section_Å²": {"10 eV": 0.76, "12 eV": 1.79, "15 eV": 3.96, "20 eV": 8.42, "30 eV": 14.9, "50 eV": 20.5, "70 eV": 21.9, "100 eV": 21.6, "200 eV": 17.6, "500 eV": 10.6, "1000 eV": 6.5}, "its_peak": {"eV": 78, "Å²": 22.0}, "BEB_rate_coefficient_for_Maxwellian_electrons_m³_per_s": {"kT = 2 eV": 9.7e-16, "kT = 3 eV": 6.1e-15, "kT = 5 eV": 3.3e-14, "kT = 10 eV": 1.6e-13}, "agreement": "Its first level, at 8.09 eV, is 3% below ωB97M-V's vertical ionisation energy without its spin–orbit shift. Its peak is 21% above that on Hartree–Fock's levels, and its rate at kT = 3 eV is 79% above theirs."}, "in_ωB97M-V": {"dipole_moment_D": 3.73, "mean_polarisability_Å³": 14.1}, "atoms_in_ωB97X-D3(BJ)_Å": "Ir 0.000 0.000 0.000; C 1.039 2.417 -1.046; O 1.000 0.998 -1.175; H 0.033 2.855 -1.157; H 1.457 2.718 -0.071; H 1.688 2.805 -1.848; C 0.660 0.381 2.726; O 0.721 -0.506 1.613; H 1.147 -0.122 3.578; H 1.192 1.323 2.516; H -0.384 0.610 2.997; C -2.737 0.714 0.118; O -1.791 -0.259 -0.318; H -2.552 1.691 -0.358; H -3.738 0.358 -0.176; H -2.709 0.836 1.213", "run_times": ["ωB97X-D3(BJ) relaxations of a neutral species, with its vibrations, and its single points in four functionals and with spin–orbit coupling, and its ions at that structure, its Hartree–Fock orbitals and its dipole in small fields, in PySCF (16 atoms): 2,642 s on 8 vCPUs (AMD EPYC).", "ωB97X-D3(BJ) single points of a neutral and its cation, with the neutral's Hartree–Fock orbitals and G0W0 levels, in PySCF (16 atoms): 99 s on 8 vCPUs (AMD EPYC)."]}